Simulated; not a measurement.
{"formula": "Na2CuAlF7", "space_group": "Imma", "property": "relaxed structure and formation energy", "method": {"name": "r²SCAN", "program": "dft", "known_error": "On oxides and halides in our tests, it missed measured formation enthalpies by 0.07 eV per atom and volumes by 1% on average. Its competing phases and elements may have used any of our builds. Put on one zero, their energies agreed within 0.13 meV per atom in nine of ten, but about one magnetic run in fifty ended in another state."}, "notes": ["The hull is built from a list of measured and predicted phases of these elements, in the same method. Most of those were relaxed by a learned potential and then loosely by DFT, which in a few left the potential's cell as it was.", "In our tests the cohesive energies of 22 transition metals missed by 0.4 eV per atom on average, and a compound carries its elements' errors in proportion.", "A label such as Na1 counts that element's sites, in the structure's order.", "The formation energy is relative to bcc Na, fcc Cu, fcc Al and F₂ molecules.", "Our list of phases has no other structure of this formula, so none was compared.", "Its gap is called direct or indirect in the zone of the magnetic cell, which is twice as large as the crystal's primitive cell and folds its bands.", "r²SCAN can choose the wrong magnetic order, or give one to a crystal that really has none."], "caution": "Some of these results are doubtful; see the notes after them.", "structure": {"cell": {"a": 6.885, "b": 10.171, "c": 7.437}, "sites": [["Na", "4a", 0, 0, 0], ["Na", "4c", 0.25, 0.25, 0.25], ["Cu", "4d", 0.25, 0.25, 0.75], ["Al", "4b", 0, 0, 0.5], ["F", "4e", 0, 0.25, 0.8529], ["F", "8h", 0, 0.0794, 0.2772], ["F", "16j", 0.1911, 0.1126, 0.5581]], "relaxed_in": "r²SCAN", "before_relaxation": {"source": "a calculated one from the Open Quantum Materials Database", "space_group": "Imma", "cell": {"a": 6.912, "b": 9.961, "c": 7.214}, "sites": [["Na", "4a", 0, 0, 0], ["Na", "4c", 0.25, 0.25, 0.25], ["Cu", "4d", 0.25, 0.25, 0.75], ["Al", "4b", 0, 0, 0.5], ["F", "4e", 0, 0.25, 0.8672], ["F", "8h", 0, 0.0849, 0.2731], ["F", "16j", 0.1932, 0.1122, 0.5583]]}}, "values": {"formation_energy_eV_per_atom": -3.015, "energy_above_hull_meV_per_atom": 19, "cohesive_energy_eV_per_atom": 4.45, "band_gap_eV": 0.99, "gap_is_direct": true, "least_direct_gap_eV": 0.99, "density_g_per_cm3": 3.44, "volume_Å3_per_atom": 11.84, "magnetic_order": "antiferromagnetic", "kind_of_order_is_decided_in_this_method": true, "net_moment_μB_per_formula_unit": 0.0, "dimensions_of_bonding": 3, "is_polar": false, "nearest_neighbours_Å": {"Al–F": 1.8, "Cu–F": 1.88, "Na–F": 2.21}, "neighbours": {"Na1": "8 F (2 at 2.21, 4 at 2.45 and 2 at 2.77 Å) [NaF₈ hexagonal bipyramid]", "Na2": "8 F (4 at 2.45 and 4 at 2.71 Å)", "Cu": "6 F (2 at 1.88 and 4 at 2.04 Å) [CuF₆ octahedron, angles 84 to 96°]", "Al": "6 F (4 at 1.80 and 2 at 1.84 Å) [AlF₆ octahedron, angles 86 to 94°]", "F1": "2 Cu at 1.88 Å (132° apart) and 2 Na at 2.77 Å", "F2": "1 Al at 1.84 Å and 3 Na (1 at 2.21 and 2 at 2.45 Å)", "F3": "1 Al at 1.80 Å, 1 Cu at 2.04 Å (Al–F–Cu 139°) and 2 Na at 2.45 and 2.71 Å"}, "shortest_distances_of_other_pairs_Å": {"Na–Na": 3.44, "Na–Al": 3.44, "Cu–Cu": 3.44, "Na–Cu": 3.59, "Cu–Al": 3.59}, "lowest_mixture_of_other_formulas": [{"formula": "Na5Al3F14", "space_group": "P4/mnc", "share_of_atoms": 0.5, "formation_energy_eV_per_atom": -3.521, "structure_is_from": "the Materials Project"}, {"formula": "CuF2", "space_group": "P2_1/c", "share_of_atoms": 0.273, "formation_energy_eV_per_atom": -1.833, "structure_is_from": "the Materials Project"}, {"formula": "Na3AlF6", "space_group": "P2_1/c", "share_of_atoms": 0.227, "formation_energy_eV_per_atom": -3.403, "structure_is_from": "the Materials Project"}], "energy_above_that_mixture_meV_per_atom": 19}, "notes_on_the_results": {"notes": ["DFT reaches this structure both by itself and after a learned potential has taken the relaxation's first steps. No distortion of lower symmetry was looked for, except any that an order of spins or orbitals brings, so the crystal may be unstable against one.", "Through its 8 F, Na1 shares edges with 4 Na, 4 Cu and 2 Al, and corners with 2 Na and 2 Al. Through its 8 F, Na2 shares edges with 6 Na, 2 Cu and 4 Al. Through its 6 F, Cu shares edges with 6 Na, and corners with 2 Cu (Cu–F–Cu 132°) and 4 Al. Through its 6 F, Al shares edges with 6 Na, and corners with 2 Na and 4 Cu.", "Without a U, the gap in r²SCAN of a compound with moments on an open d shell can be several times too narrow."]}, "run_times": {"relaxation_and_ground_state": ["The learned potential PET-MAD, first guess at the structure, which DFT may not use (22 atoms): 12 s on 4 vCPUs (AMD EPYC).", "r²SCAN single point, 4 runs (22 atoms): from 9 s (45 k-points, spin-polarised) to 15 s (72 k-points, light settings) on 4 vCPUs, summing to 47 s.", "r²SCAN single point, 14 runs (spin-polarised): from 8 s (22 atoms, 96 k-points, light settings) to 51 s (44 atoms, 64 k-points, light settings) on 16 vCPUs, summing to 5.0 min.", "r²SCAN relaxation, 3 runs (spin-polarised): from 7 s (22 atoms, 48 k-points, 5 steps) to 24 s (44 atoms, 36 k-points, 5 steps) on 16 vCPUs, summing to 49 s.", "r²SCAN single point with band energies, 2 runs (44 atoms, 72 k-points, spin-polarised): 15 s (bands at 8 k-points) and 54 s (bands at 43 k-points) on 16 vCPUs.", "Together these used 1.9 vCPU-hours."]}}